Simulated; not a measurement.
{"formula": "CsPmCr2O8", "space_group": "P-3m1", "property": "relaxed structure and formation energy", "method": {"name": "r²SCAN", "program": "our DFT code", "known_error": "On compounds of trivalent lanthanides with 4f in the core in our tests, it missed measured volumes by 1.5% and five formation enthalpies by 0.1 eV per atom on average. Its competing phases and elements may have used any of our builds. Put on one zero, their energies agreed within 0.13 meV per atom in nine of ten, but about one magnetic run in fifty ended in another state."}, "notes": ["A learned potential took the relaxation's first steps, and DFT finished it. No distortion of lower symmetry was looked for, except any that an order of spins or orbitals brings, so the crystal may be unstable against one.", "The hull is built from a list of measured and predicted phases of these elements, in the same method. Most of those were relaxed by a learned potential and then loosely by DFT, which in a few left the potential's cell as it was.", "The density takes Pm's mass number as 145.", "A label such as O1 counts that element's sites, in the structure's order.", "Our list of phases has no other structure of this formula, so none was compared.", "Pm is calculated as trivalent, with its 4f electrons held in the core, so their moment and levels are left out. Its PAW file is pslibrary's, regenerated with an added f projector that was set by agreement with VASP.", "Holding 4f in the core leaves false steps in formation energy from one lanthanide to the next. In our tests against measurement, and relative to La₂O₃, the sesquioxides in plain r²SCAN are bound too weakly by 0.4 eV for each Pr, 0.25 for Nd and 0.1 for Sm, and too strongly by up to 0.1 for Tb to Er and 0.2 for Tm. Gd's and Lu's, with 4f in the valence, are 0.15 and 0.2 too weak on that scale. The steps are smaller in alloys. The energy above the hull mostly cancels these steps. A frozen 4f shell overstates the lanthanides' contraction. In our r²SCAN tests against measured cells, insulators' volumes were typically 2% too large with Pr or Nd and 1 to 2% too small with Dy to Tm, against 0.5% too large with Y, La or Lu.", "Promethium has no stable isotope, so this crystal is radioactive.", "The gap in r²SCAN is usually too narrow, but the 4f levels that are left out, above all Pr's and Tb's, can really lie inside a wide gap, and make the real one narrower still."], "values": {"formation_energy_eV_per_atom": -2.387, "energy_above_hull_meV_per_atom": 0, "band_gap_eV": 2.98, "gap_is_direct": true, "least_direct_gap_eV": 2.98, "density_g_per_cm3": 3.44, "volume_Å3_per_atom": 20.51, "magnetic_order_without_4f_moments": "none", "dimensions_of_bonding": 3, "is_polar": false, "nearest_neighbours_Å": {"Cr–O": 1.6, "Pm–O": 2.32, "Cs–O": 3.26}, "neighbours": {"Cs": "12 O (6 at 3.26 and 6 at 3.42 Å)", "Pm": "6 O at 2.32 Å [PmO₆ octahedron, angles 85 to 95°]", "Cr": "4 O (1 at 1.60 and 3 at 1.65 Å) [CrO₄ tetrahedron]", "O1": "1 Cr at 1.60 Å and 3 Cs at 3.42 Å", "O2": "1 Cr at 1.65 Å, 1 Pm at 2.32 Å and 1 Cs at 3.26 Å"}, "shortest_distances_of_other_pairs_Å": {"Pm–Cr": 3.92}, "lowest_mixture_of_other_formulas": [{"formula": "Pm2Cr3O12", "space_group": "Fddd", "share_of_atoms": 0.708, "formation_energy_eV_per_atom": -2.466, "structure_is_by_analogy": true}, {"formula": "Cs2CrO4", "space_group": "Pnma", "share_of_atoms": 0.292, "formation_energy_eV_per_atom": -2.168, "structure_is_from": "the Materials Project"}], "energy_above_that_mixture_meV_per_atom": -8}, "structure": {"cell": {"a": 5.84, "c": 8.333}, "sites": [["Cs", "1a", 0, 0, 0], ["Pm", "1b", 0, 0, 0.5], ["Cr", "2d", "1/3", "2/3", 0.2599], ["O", "2d", "1/3", "2/3", 0.0683], ["O", "6i", 0.179, 0.821, 0.325]], "relaxed_in": "r²SCAN", "before_relaxation": {"source": "a calculated one from the Alexandria database", "space_group": "P-3m1", "cell": {"a": 5.904, "c": 8.534}, "sites": [["Cs", "1a", 0, 0, 0], ["Pm", "1b", 0, 0, 0.5], ["Cr", "2d", "1/3", "2/3", 0.2654], ["O", "2d", "1/3", "2/3", 0.0751], ["O", "6i", 0.1783, 0.8217, 0.3299]]}}, "notes_on_the_results": {"notes": ["Through its 6 O, Pm shares corners with 6 Cr. Through its 4 O, Cr shares corners with 3 Pm. That count leaves out Cs.", "The formation energy is relative to bcc Cs, double hcp Pm, antiferromagnetic bcc Cr and O₂ molecules.", "No moments survive from a start with parallel spins.", "The band gap is direct, at Γ."]}, "run_times": {"relaxation_and_ground_state": ["The learned potential PET-OMat, first guess at the structure, which DFT may not use (12 atoms): 9 s on 4 vCPUs (Intel Xeon).", "Our DFT code, r²SCAN single point, 2 runs (12 atoms): 12 s (48 k-points, spin-polarised) and 14 s (240 k-points) on 4 vCPUs (Intel Xeon).", "Our DFT code, r²SCAN relaxation (12 atoms, 48 k-points, 7 steps): 14 s on 4 vCPUs (Intel Xeon).", "Our DFT code, r²SCAN single point with band energies, 2 runs (12 atoms, 48 k-points): 8 s (bands at 3 k-points) and 12 s (bands at 46 k-points) on 4 vCPUs (Intel Xeon).", "Together these used 4.6 vCPU-minutes."]}}